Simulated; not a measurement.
{"formula": "CuGa3As2Te2", "space_group": "P-4m2", "property": "Bader charges", "method": {"name": "r²SCAN+rVV10, with Bader's analysis of the density", "program": "our DFT code", "known_error": "In our tests on over 100 crystals, our DFT code's and VASP's mean charges of an element differed by 0.01 e in the median, and by about 0.3 e at most, in perchlorates, where our DFT code's match a calculation with all the electrons."}, "notes": ["A Bader charge is not an oxidation state: in a salt it's usually smaller, and in an alloy it also counts how the atoms share the space.", "Our own script averages the atoms' charges, and gives any maximum of the density on a bond between two like atoms of a non-metal or metalloid to those atoms.", "The values leave out spin–orbit coupling.", "The remaining notes are on the crystal's structure and ground state.", "The ground state's two gaps alone don't show whether spin–orbit coupling has inverted the bands.", "r²SCAN+rVV10 puts Cu's and Ag's filled d levels too high, so such a compound's gap is typically 0.6 to 1.1 eV too narrow, and can close.", "With spin–orbit coupling a gap in r²SCAN+rVV10 is usually too narrow, unless the bands are inverted, so it needn't be nearer the real one than the gap without."], "structure": {"cell": {"a": 4.098, "c": 11.733}, "sites": [["Cu", "1a", 0, 0, 0], ["Ga", "1d", 0, 0, 0.5], ["Ga", "2f", 0.5, 0.5, 0.2653], ["As", "2g", 0, 0.5, 0.3822], ["Te", "2g", 0, 0.5, 0.8742]], "relaxed_in": "r²SCAN+rVV10", "starting_structure": "a calculated one, made by putting other elements into a structure from the Materials Project or the Crystallography Open Database and relaxing it with the learned potential PET-OMat"}, "values": {"mean_charges_e": {"Cu": 0.19, "Ga": 0.73, "As": -0.74, "Te": -0.45}, "mean_basin_volumes_Å3": {"Cu": 16.3, "Ga": 17.3, "As": 29.3, "Te": 35.1}}, "ground_state": {"method": "r²SCAN+rVV10", "program": "our DFT code", "energy_above_hull_meV_per_atom": 16, "magnetic_order": "none"}, "run_times": {"this_property": ["Our DFT code, r²SCAN+rVV10 single point with Bader charges (8 atoms, 196 k-points): 25 s on 4 vCPUs (AMD EPYC)."]}}